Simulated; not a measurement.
{"defect": "Mg in place of Hf", "place": "2.9 Å from the electrode's outer plane at interface 1", "stack": "amorphous HfO₂ between Ru(0001) electrodes", "series": ["Mg in place of the oxide's cation, in a stack of amorphous HfO₂ between Ru(0001) electrodes, by its depth", "Impurities in place of the oxide's cation at interface 1, in a stack of amorphous HfO₂ between Ru(0001) electrodes, by the element", "Mg in place of the oxide's cation at the interface, for amorphous HfO₂ between electrodes, by the electrode"], "model": "The clean cell has 204 atoms and an area of 95 Å², with sides of 9.8 and 9.8 Å. It repeats the electrode and the oxide with no vacuum, so it's a shorted capacitor with two interfaces, whose outer planes of metal are 19.0 Å apart. The electrode is 5 atomic planes of hcp Ru(0001). It has r²SCAN's lattice. The oxide has its exact formula, with no further oxygen for the electrode. So thin a glass lies partly in layers along the electrodes. The learned potential PET-MAD melted the oxide and cooled it over 19 ps to its bulk's density, with springs that kept the electrode whole and the layers from mixing. r²SCAN took the lowest of 2 such stacks, tried 14 local disturbances on it (none of the last round lowered it by over 0.06 eV), and relaxed its atoms and period. It is one model, and a real interface has many structures. A barrier comes from a straight line through the oxide's inner potentials, extended towards the metal, though in a glass they can bend. ", "method": "Plane-wave PAW DFT, with waves that fade out about a cutoff of 510 eV and end at 561, a shifted 2×2×1 k-mesh and 0.2 eV of Gaussian smearing, extrapolated to none. The meta-GGA r²SCAN relaxed all the atoms. The screened hybrid HSE06, the meta-GGA LAK and the GGA PBEsol are single points on its structures. Each functional's last run had a search for lower electronic states, and a free spin unless a note says otherwise. A hybrid gives the oxide the widest gap of these, and is the least suited to the metal. The learned potential PET-MAD relaxed 11 starts at this site. r²SCAN relaxed 4 of the resulting forms. Before r²SCAN's lowest form was chosen, another learned potential relaxed 64 distortions of the best so far, and r²SCAN relaxed 1 of the new forms that it gave. The lattice is the clean stack's. Every formation energy includes r²SCAN's step to a 4×4×1 mesh, which is −0.01 eV. The oxide's band edges are its bulk's in the same functional, lined up by the potential at its inner atoms. A glass's lie in the tails of its bands. The cell is neutral, so any charge on the defect comes from the electrodes, whose Fermi level sets it. Every value is for this cell's 10.5 × 10¹³ defects per cm², with no correction to a lone defect. Inside the oxide that density favours smaller charges, lowers a positive defect's levels and raises a negative one's. No value has vibrations or temperature.", "known_errors": "Against 10 measured barriers for electrons, in stacks with stoichiometric interfaces, HSE06 was 1.34 eV off on average (42% of their size), mostly too low. That failed our check, as it did no better between like cases than predicting no change. Against 8 measured barriers for electrons, in stacks with oxidised interfaces, HSE06 was 0.80 eV off on average (25% of their size), mostly too low. That failed our check, as it did no better between like cases than predicting no change. A defect's shift of the barrier had the measured sign in 9 of 9 cases in HSE06, as a median over sites, though 7 of those medians were under 0.1 eV. No formation energy or size of a shift was checked. Where this model's barriers differ from a real gate's, a defect inside the oxide can take another charge there, and its energy differs by about its charge times that. In r²SCAN, doubling the cell's area (at one k-point) lowered the formation energies of charged defects inside the oxide by 0.07 to 0.21 eV in HfO₂ (four cases, averaging 3.5% of their mean size) and by 0.4 to 0.5 eV in SiO₂ (three, 23%). It moved two in amorphous Al₂O₃ by −0.1 and +0.7 eV, the second of which had rebuilt the small cell's glass, and two at an interface by up to 0.06 eV. A harder search, from other random starts, agreed within 0.02 eV in 22 of 23 sampled cases, and lowered one O vacancy in a glass by 1.4 eV (23%). Both used only PET-MAD. Further starts from another learned potential lowered 5 of 50 cases by over 0.1 eV, by a median of 0.4 eV (19%) and up to 4.8, and the method says whether this case had those. No search annealed, so a lower form can still be missed, above all in a glass.", "notes": ["In r²SCAN the bonding also changed over 5 Å from the defect (O113–Hf160 and Hf138–O143), which is particular to this model, and the bands' shifts include that dipole. Atoms there moved by up to 1.1 Å, so in another cell the energy could differ by half an eV or more.", "The barrier's shift is this form's, and not the defect's in general. In r²SCAN another form, in which no atom has left its site, is 0.45 eV higher, and at this cell's density shifts it by +0.39 eV instead of +0.52.", "With a free spin HSE06 makes a false magnet of this electrode (0.26 μB on its average atom), so its values here have no spin.", "In LAK the spins of far atoms differ from the clean stack's, which adds noise to that energy."], "conventions": "A formation energy exchanges atoms with hcp Mg and hcp Hf. A solid element has its r²SCAN structure and no spin, and a hybrid's energy for a metal is a doubtful zero. Edges and peaks count from the Fermi level, and the near atoms' places from the defect, with z rising through the oxide from interface 1 to 2. The barrier runs from the Fermi level to the oxide's conduction edge. The bands' shift fades towards a far electrode because the two are shorted. The barrier's shift follows that of the bands back to the nearer interface, and a positive one raises the electrode's effective work function. A peak is one in the density of Kohn–Sham states on the oxide's atoms near the defect, between −5 and +2.8 eV, and isn't a charge transition level. An orbital of both spins that lay wholly on those atoms would count as two states.", "the_site_in_the_clean_stack_in_r²SCAN": [{"atom": "Hf108", "bonds_angstrom": ["O 2.03", "O 2.09", "O 2.13", "O 2.14", "O 2.15", "Ru 3.05", "Ru 3.22", "Ru 3.57"], "bader_charge": 2.55}], "electron_barrier_of_the_clean_interface_eV": {"HSE06": 2.34, "LAK": 1.93, "r²SCAN": 1.87, "PBEsol": 1.6}, "shift_of_that_barrier_eV": {"HSE06": 0.58, "LAK": 0.55, "r²SCAN": 0.52, "PBEsol": 0.47}, "agreement_of_the_functionals": {"formation_energy": "the same sign in all, with a spread of 0.24 eV, or 11% of its mean size", "shift_of_the_barrier": "the same sign in all, with a spread of 0.11 eV, or 21% of its mean size"}, "relaxed_structure": {"r²SCAN": {"bonds_angstrom": {"Mg205": {"O155": 2.01, "O152": 2.06, "O168": 2.17, "O141": 2.2, "O132": 2.26}}, "new_bonds_between_host_atoms_angstrom": {"Ru64–O114": 2.28, "O113–Hf160": 2.22, "Hf138–O143": 2.43}, "broken_bonds_angstrom": {"Hf98–O143": 3.55, "O113–Hf146": 3.71}, "largest_move_of_a_host_atom_angstrom": {"within 5 Å": 0.42, "beyond": 1.14}, "near_atoms_angstrom": {"Mg205": [0.0, 0.0, 0.0], "O155": [-0.39, 1.95, 0.28], "O152": [0.16, -0.01, 2.06], "O168": [-1.89, -1.0, 0.38], "O141": [1.14, -1.84, 0.37], "O132": [1.97, 0.15, -1.1], "Hf93": [0.0, 2.15, 2.38], "Ru61": [0.51, 1.17, -2.95], "Hf150": [-1.98, -0.72, 2.44], "Ru62": [-0.33, -1.48, -2.96], "Hf146": [1.31, -1.85, 2.46], "Hf98": [3.24, -1.1, -0.12], "O158": [-2.08, 1.28, 2.55], "O104": [2.96, -0.59, 1.83], "O114": [-2.69, 2.02, -1.37], "Ru65": [-2.17, 0.47, -2.93], "Hf157": [0.82, -3.71, -0.21]}}}, "other_minima_without_the_electronic_search": {"r²SCAN": [{"eV_higher": 0.11, "bonded_to": "four O and one Ru"}, {"eV_higher": 0.45, "bonded_to": "five O"}]}, "electrons": {"HSE06": {"oxide_edges_nearest_the_defect_in_the_clean_stack_eV": {"valence": -3.19, "conduction": 2.36}, "those_edges_as_the_layer_of_defects_shifts_them_eV": {"valence": -2.88, "conduction": 2.67}, "peaks_that_it_adds_in_that_gap": "none found", "bader_electrons_gained_by_the_electrode": -0.81, "bader_charges": {"Mg205": 1.75, "O155": -1.42, "O152": -1.46, "O168": -1.44, "O141": -1.42, "O132": -1.26}, "their_changes_from_the_clean_stack": {"O155": -0.05, "O152": -0.08, "O168": -0.04, "O141": -0.03, "O132": 0.02}, "shift_of_the_oxide's_bands_eV_by_distance_from_that_interface": {"5 Å": 0.29, "8 Å": 0.38, "10 Å": 0.38, "13 Å": 0.28, "15 Å": 0.16}}, "LAK": {"oxide_edges_nearest_the_defect_in_the_clean_stack_eV": {"valence": -2.64, "conduction": 1.95}, "those_edges_as_the_layer_of_defects_shifts_them_eV": {"valence": -2.35, "conduction": 2.23}, "peaks_that_it_adds_in_that_gap": "none found", "bader_electrons_gained_by_the_electrode": -0.82, "bader_charges": {"Mg205": 1.75, "O155": -1.42, "O152": -1.46, "O168": -1.45, "O141": -1.42, "O132": -1.28}, "their_changes_from_the_clean_stack": {"O155": -0.05, "O152": -0.08, "O168": -0.04, "O141": -0.03, "O132": 0.02}, "spin_on_the_near_atoms_muB": 0.34, "shift_of_the_oxide's_bands_eV_by_distance_from_that_interface": {"5 Å": 0.27, "8 Å": 0.35, "10 Å": 0.35, "13 Å": 0.25, "15 Å": 0.15}}, "r²SCAN": {"oxide_edges_nearest_the_defect_in_the_clean_stack_eV": {"valence": -2.56, "conduction": 1.88}, "those_edges_as_the_layer_of_defects_shifts_them_eV": {"valence": -2.29, "conduction": 2.16}, "peaks_that_it_adds_in_that_gap": "none found", "bader_electrons_gained_by_the_electrode": -0.76, "bader_charges": {"Mg205": 1.76, "O155": -1.4, "O152": -1.44, "O168": -1.42, "O141": -1.4, "O132": -1.24}, "their_changes_from_the_clean_stack": {"O155": -0.05, "O152": -0.08, "O168": -0.04, "O141": -0.03, "O132": 0.02}, "spin_on_the_near_atoms_muB": 0.0, "shift_of_the_oxide's_bands_eV_by_distance_from_that_interface": {"5 Å": 0.27, "8 Å": 0.34, "10 Å": 0.34, "13 Å": 0.25, "15 Å": 0.15}}, "PBEsol": {"oxide_edges_nearest_the_defect_in_the_clean_stack_eV": {"valence": -2.27, "conduction": 1.62}, "those_edges_as_the_layer_of_defects_shifts_them_eV": {"valence": -2.02, "conduction": 1.87}, "peaks_that_it_adds_in_that_gap": "none found", "bader_electrons_gained_by_the_electrode": -0.69, "bader_charges": {"Mg205": 1.73, "O155": -1.34, "O152": -1.38, "O168": -1.37, "O141": -1.35, "O132": -1.18}, "their_changes_from_the_clean_stack": {"O155": -0.05, "O152": -0.09, "O168": -0.04, "O141": -0.04, "O132": 0.02}, "spin_on_the_near_atoms_muB": 0.0, "shift_of_the_oxide's_bands_eV_by_distance_from_that_interface": {"5 Å": 0.24, "8 Å": 0.32, "10 Å": 0.31, "13 Å": 0.23, "15 Å": 0.14}}}, "run_times": ["search of the defect's forms with the learned potential PET-MAD (204 atoms): 198 s on 16 vCPUs (AMD EPYC).", "relaxation with r²SCAN, 7 runs (204 atoms): 102 to 865 s each on 16 vCPUs (AMD EPYC, AMD EPYC 9755, Intel Xeon 6975P-C).", "single point with r²SCAN, 4 runs (204 atoms): 349 to 2,069 s each on 16 vCPUs (AMD EPYC, Intel Xeon 6975P-C).", "relaxations with a learned potential, and not DFT (204 atoms): 11 s on one shared H100.", "single point with HSE06, 2 runs (204 atoms): 66 to 1,235 s each on one H200.", "single point with HSE06 (204 atoms): 6,042 s on 32 vCPUs (Intel Xeon).", "single point with LAK, 2 runs (204 atoms): 4,648 to 6,884 s each on 16 vCPUs (AMD EPYC, Intel Xeon).", "single point with PBEsol, 2 runs (204 atoms): 479 to 1,348 s each on 16 vCPUs (AMD EPYC, AMD EPYC 9755)."]}